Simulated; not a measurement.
{"formula": "SnSe", "space_group": "P2_1/m", "property": "effective masses", "method": {"name": "r²SCAN+rVV10 without spin–orbit coupling or phonons, as the bare bands' conductivity masses, averaged over each edge's carriers at 300 K", "program": "The DFT code and BoltzTraP2 26.3.1", "known_error": "In our tests against HSE06 with spin–orbit coupling, r²SCAN's mean masses were 8% off for the electrons of 12 semiconductors and 13% off for the holes of nine, which were mostly too light."}, "notes": ["A carrier's mass is the harmonic mean over directions.", "The distance to the next band is the least at one k-point, among the states within 0.1 eV of the edge.", "Spin–orbit coupling on its heavy atoms can change the masses markedly.", "Coordinates of k are in the reciprocal axes of the conventional cell."], "caution": "The crystal's structure or ground state is in some doubt; see the notes after the results.", "structure": {"cell": {"a": 4.412, "b": 4.167, "c": 6.159, "beta": 108.83}, "sites": [["Sn", "2e", 0.208, 0.25, 0.2369], ["Se", "2e", 0.3439, 0.25, 0.7058]], "relaxed_in": "r²SCAN+rVV10", "starting_structure": "a calculated one from the Alexandria database"}, "values": {"electron_mass_mₑ": 0.19, "electron_masses_by_direction_mₑ": {"normal to the ab plane": 0.074, "along b": 0.79, "along a": 1.3}, "electron_density_of_states_mass_mₑ": 0.44, "effective_density_of_conduction_states_at_300_K_per_cm3": 7.3e+18, "conduction_bottom_at": "zone-boundary point k = (0, 0, 0.5)", "distance_to_the_next_conduction_band_eV": 2.07, "hole_mass_mₑ": 0.15, "hole_masses_by_direction_mₑ": {"along b": 0.088, "at 7° from a": 0.16, "at 7° from the normal to the ab plane": 0.44}, "hole_density_of_states_mass_mₑ": 0.27, "effective_density_of_valence_states_at_300_K_per_cm3": 3.6e+18, "valence_top_at": "near k = (0.41, 0, −0.66)", "distance_to_the_next_valence_band_eV": 0.98}, "measured": ["Measured on SnSe (orthorhombic, Pnma): hole mass 0.15 m_e (density-of-states).", "Measured on SnSe (orthorhombic, distorted NaCl, Pnma): hole mass 0.15 m_e.", "Measured on SnSe (Pnma): hole mass 0.35 m_e (photoemission)."], "ground_state": {"method": "r²SCAN+rVV10", "program": "dft", "energy_above_hull_meV_per_atom": 16, "magnetic_order": "none"}, "notes_on_the_results": {"notes": ["The remaining notes are on the crystal's structure and ground state.", "The crystal lies 16 meV per atom above another structure of this formula, one from the Materials Project in space group Pnma.", "In r²SCAN+rVV10, a gap as narrow as this crystal's is often half the real one, or less."]}, "run_times": {"this_property": ["r²SCAN+rVV10 single point with band energies, 4 runs (4 atoms, 216 k-points): from 10 s (bands at 1 k-point) to 15 s (bands at 253 k-points) on 4 vCPUs (AMD EPYC), summing to 52 s.", "r²SCAN+rVV10 single point with band energies, 2 runs (4 atoms, 216 k-points, bands at 320 k-points): 6 s each on 16 vCPUs (AMD EPYC).", "BoltzTraP2, band interpolation and Boltzmann transport (4 atoms, 3 bands, 642 irreducible k-points): 9 s on 4 vCPUs (AMD EPYC).", "Together these used 7.3 vCPU-minutes."]}}